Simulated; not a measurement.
{"formula": "La2Mg4CoRh", "space_group": "Amm2", "property": "Bader charges", "method": {"name": "r²SCAN, with Bader's analysis of the density", "program": "our DFT code", "known_error": "In our tests on over 100 crystals, our DFT code's and VASP's mean charges of an element differed by 0.01 e in the median, and by about 0.3 e at most, in perchlorates, where our DFT code's match a calculation with all the electrons."}, "notes": ["Sites are numbered by element in the order of the structure's list, and are given only where an element's atoms differ by 0.05 e or more.", "A Bader charge is not an oxidation state: in a salt it's usually smaller, and in an alloy it also counts how the atoms share the space.", "Our own script averages the atoms' charges, and gives any maximum of the density on a bond between two like atoms of a non-metal or metalloid to those atoms.", "Electrons between the atoms, as in an electride, count as an atom's unless the density has a maximum there.", "The remaining notes are on the crystal's structure and ground state.", "r²SCAN puts the magnetic metals Cr, Fe and Co too low in energy beside many of their compounds, so one that has been made can seem unstable, most of all where that element is among its competing phases.", "r²SCAN can give a metal moments that are too large, or that the real one lacks, and can choose the wrong order."], "caution": "The crystal's structure or ground state is in some doubt; see the notes after the results.", "values": {"mean_charges_e": {"La": 1.06, "Mg": 0.98, "Co": -2.78, "Rh": -3.26}, "charges_of_unlike_sites_e": {"La1": 0.99, "La2": 1.14}, "mean_basin_volumes_Å3": {"La": 26.9, "Mg": 12.6, "Co": 38.6, "Rh": 42.1}}, "structure": {"cell": {"a": 8.625, "b": 4.142, "c": 10.355}, "sites": [["La", "2a", 0, 0, 0], ["La", "2b", 0.5, 0, 0.1246], ["Mg", "4c", 0.1969, 0, 0.7171], ["Mg", "4c", 0.3071, 0, 0.4049], ["Co", "2a", 0, 0, 0.2857], ["Rh", "2b", 0.5, 0, 0.8333]], "relaxed_in": "r²SCAN", "starting_structure": "a calculated one from the Open Quantum Materials Database"}, "ground_state": {"method": "r²SCAN", "program": "our DFT code", "energy_above_hull_meV_per_atom": 64, "magnetic_order": "ferromagnetic", "kind_of_order_is_decided_in_this_method": false}, "notes_on_the_results": {"notes": ["The remaining notes are on the crystal's structure and ground state.", "The magnetic order is undecided, since the lowest states are too close to rank with confidence."]}, "run_times": {"this_property": ["Our DFT code, r²SCAN single point with Bader charges (8 atoms, 576 k-points, spin-polarised): 52 s on 16 vCPUs (AMD EPYC)."]}}